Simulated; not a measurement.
{"formula": "ZrFeIr", "space_group": "Imma", "property": "relaxed structure and formation energy", "method": {"name": "r²SCAN", "program": "dft", "known_error": "On magnetic metals in our tests, it missed measured formation enthalpies by 0.08 eV per atom and volumes by 2% on average. Its competing phases and elements may have used any of our builds. Put on one zero, their energies agreed within 0.13 meV per atom in nine of ten, but about one magnetic run in fifty ended in another state."}, "notes": ["A learned potential took the relaxation's first steps, and DFT finished it. No distortion of lower symmetry was looked for, except any that an order of spins or orbitals brings, so the crystal may be unstable against one.", "The values with spin–orbit coupling rest on a further run, with no atom moved and the spins started along c. All the others leave it out.", "The hull is built from a list of measured and predicted phases of these elements, in the same method. Most of those were relaxed by a learned potential and then loosely by DFT, which in a few left the potential's cell as it was.", "In our tests the cohesive energies of 22 transition metals missed by 0.4 eV per atom on average, and a compound carries its elements' errors in proportion.", "The states at the Fermi level are averaged over about 0.1 eV.", "The formation energy is relative to ω-Zr (lower in r²SCAN than its usual form), ferromagnetic bcc Fe and fcc Ir.", "Our list of phases has no other structure of this formula, so none was compared.", "r²SCAN puts the magnetic metals Cr, Fe and Co too low in energy beside many of their compounds, so one that has been made can seem unstable, most of all where that element is among its competing phases. In our tests, the formation energies of CoSb, Co₂P, Zr₂Co, HfCo₂, FeGe, FeSi and Cr₃Si lay about 0.1 to 0.2 eV per atom above measured ones, but those of Pt's alloys with Cr or Fe (CrPt₃, FePt, FePt₃ and Fe₃Pt) lay about as far below.", "r²SCAN can give a metal moments that are too large, or that the real one lacks, and can choose the wrong order."], "caution": "Some of these results are doubtful; see the notes after them.", "values": {"formation_energy_eV_per_atom": -0.626, "energy_above_hull_meV_per_atom": 22, "cohesive_energy_eV_per_atom": 6.45, "band_gap_eV": 0.0, "states_at_fermi_level_per_eV_per_atom": 0.54, "unenhanced_sommerfeld_coefficient_mJ_per_K2_per_mol_of_atoms": 1.26, "density_g_per_cm3": 11.83, "volume_Å3_per_atom": 15.88, "magnetic_order": "antiferromagnetic", "kind_of_order_is_decided_in_this_method": true, "net_moment_μB_per_formula_unit": 0.0, "formation_energy_with_spin_orbit_eV_per_atom": -0.634, "band_gap_with_spin_orbit_eV": 0.0, "states_at_fermi_level_with_spin_orbit_per_eV_per_atom": 0.58, "dimensions_of_bonding": 3, "is_polar": false, "nearest_neighbours_Å": {"Fe–Fe": 2.46, "Fe–Ir": 2.56, "Zr–Ir": 2.94}, "neighbours": {"Zr": "6 Ir (4 at 2.94 and 2 at 3.04 Å), 6 Fe (2 at 2.95 and 4 at 3.10 Å) and 4 Zr (2 at 3.07 and 2 at 3.22 Å)", "Fe": "2 Fe at 2.46 Å, 4 Ir at 2.56 Å and 6 Zr (2 at 2.95 and 4 at 3.10 Å) [icosahedron]", "Ir": "4 Fe at 2.56 Å, 2 Ir at 2.70 Å and 6 Zr (4 at 2.94 and 2 at 3.04 Å) [icosahedron]"}, "lowest_mixture_of_other_formulas": [{"formula": "ZrIr", "space_group": "Cmcm", "share_of_atoms": 0.667, "formation_energy_eV_per_atom": -0.972, "structure_is_from": "the Materials Project"}, {"formula": "Fe", "share_of_atoms": 0.333}], "energy_above_that_mixture_meV_per_atom": 22}, "structure": {"cell": {"a": 4.912, "b": 5.39, "c": 7.196}, "sites": [["Zr", "4e", 0, 0.25, 0.622], ["Fe", "4c", 0.25, 0.25, 0.25], ["Ir", "4a", 0, 0, 0]], "relaxed_in": "r²SCAN", "before_relaxation": {"source": "a calculated one from the Open Quantum Materials Database", "space_group": "Imma", "cell": {"a": 4.913, "b": 5.374, "c": 7.181}, "sites": [["Zr", "4e", 0, 0.25, 0.6196], ["Fe", "4c", 0.25, 0.25, 0.25], ["Ir", "4a", 0, 0, 0]]}}, "notes_on_the_results": {"notes": ["The relaxed crystal is itself among the listed phases, one from OQMD.", "In its magnetic order, a distortion strains the crystal by up to 0.3%, which is averaged out in the structure that is given."]}, "run_times": {"relaxation_and_ground_state": ["The learned potential PET-OMat, first guess at the structure, which DFT may not use (6 atoms): 13 s on 4 vCPUs (AMD EPYC).", "r²SCAN single point, 13 runs: from 8 s (6 atoms, 5×5×5 k-mesh, spin-polarised) to 3.0 min (12 atoms, 500 k-points, spin-polarised) on 4 vCPUs, summing to 11 min.", "r²SCAN single point, 3 runs (spin-polarised): from 21 s (6 atoms, 10×10×10 k-mesh) to 35 s (24 atoms, 128 k-points, light settings) on 16 vCPUs, summing to 81 s.", "r²SCAN relaxation, 3 runs (spin-polarised): from 28 s (6 atoms, 432 k-points, 6 steps) to 67 s (12 atoms, 240 k-points, 6 steps) on 4 vCPUs, summing to 2.3 min.", "r²SCAN single point with band energies (12 atoms, 500 k-points, bands at 339 k-points, spin-polarised): 3.5 min on 4 vCPUs (Intel Xeon 6975P-C).", "r²SCAN single point with density of states (12 atoms, 108 k-points, 864-point k-mesh for the density of states, spin-polarised): 4 s on one H100 GPU.", "r²SCAN+SOC single point with density of states (12 atoms, 108 k-points, 864-point k-mesh for the density of states): 8.1 min on 16 vCPUs (AMD EPYC).", "Together these used 3.7 vCPU-hours and 4 s of an H100."]}}